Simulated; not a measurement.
{"formula": "AmZn5", "space_group": "P6/mmm", "property": "Bader charges", "method": {"name": "r²SCAN, with Bader's analysis of the density", "program": "our DFT code", "known_error": "In our tests on over 100 crystals, our DFT code's and VASP's mean charges of an element differed by 0.01 e in the median, and by about 0.3 e at most, in perchlorates, where our DFT code's match a calculation with all the electrons."}, "notes": ["Sites are numbered by element in the order of the structure's list, and are given only where an element's atoms differ by 0.05 e or more.", "A Bader charge is not an oxidation state: in a salt it's usually smaller, and in an alloy it also counts how the atoms share the space.", "Our own script averages the atoms' charges, and gives any maximum of the density on a bond between two like atoms of a non-metal or metalloid to those atoms.", "Electrons between the atoms, as in an electride, count as an atom's unless the density has a maximum there.", "The values leave out spin–orbit coupling.", "The remaining notes are on the crystal's structure and ground state.", "Nearly all the compounds of Am from which the hull is built are copies of like elements' compounds, so a missing competing phase is likelier than usual.", "A partly filled 5f shell has several states in r²SCAN, and a calculation can end in one that is up to 0.1 eV per atom above the lowest, with another gap and another ranking of the magnetic orders. In our tests, r²SCAN's volumes for metals with moments on americium ran from 4 to 15% too large. In our tests against measurement, r²SCAN bound trivalent americium too weakly, by about 0.8 eV for each Am atom, and tetravalent by 0.4. So it can make americium divalent where it really isn't.", "The ground state's moments on americium are the spins alone, without the orbital moments that spin–orbit coupling brings. In trivalent americium, the usual kind, the orbital moment cancels the spin, so americium may really have no moment.", "DFT can miss strong correlation in the 5f bands of americium, so the real states at the Fermi level may be quite different.", "r²SCAN can give a metal moments that are too large, or that the real one lacks, and can choose the wrong order."], "caution": "The crystal's structure or ground state is in some doubt; see the notes after the results.", "structure": {"cell": {"a": 5.334, "c": 4.204}, "sites": [["Am", "1a", 0, 0, 0], ["Zn", "2c", "1/3", "2/3", 0], ["Zn", "3g", 0.5, 0, 0.5]], "relaxed_in": "r²SCAN", "starting_structure": "a guess, made by putting other elements into another crystal's structure, with its cell estimated from like compounds, by learned potentials and a fit to DFT's volumes"}, "values": {"mean_charges_e": {"Am": 1.13, "Zn": -0.23}, "charges_of_unlike_sites_e": {"Zn1": -0.19, "Zn2": -0.25}, "mean_basin_volumes_Å3": {"Am": 22.6, "Zn": 16.2}}, "ground_state": {"method": "r²SCAN", "program": "our DFT code", "energy_above_hull_meV_per_atom": 0, "magnetic_order": "antiferromagnetic"}, "notes_on_the_results": {"notes": ["The remaining notes are on the crystal's structure and ground state.", "A non-collinear magnetic order, of which none was calculated, is likely to be lower.", "In its magnetic order, a distortion strains the crystal by up to 0.5% and shifts atoms by up to 0.02 Å, which is averaged out in the structure that is given.", "Spin–orbit coupling takes the ground state's density of states at the Fermi level from 0.41 to 0.55 per eV per atom."]}, "run_times": {"this_property": ["Our DFT code, r²SCAN single point with Bader charges (12 atoms, 500 k-points, spin-polarised): 23 s on 16 vCPUs (AMD EPYC)."]}}